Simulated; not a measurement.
{"formula": "Ba2Sr2Bi2O", "space_group": "I4/mmm", "property": "surface energy and band edges", "of": {"face": "(1 0 0)", "termination": "Ba2Sr2Bi2O, with Ba2Sr2Bi2O at 2.55 Å beneath it as cut"}, "method": {"name": "r²SCAN+rVV10 on a slab, with HSE06 for the band edges that are marked so", "program": "our DFT code", "known_error": "In our tests on ten faces, ionisation energies were on average 0.4 eV off in HSE06 and 0.8 in r²SCAN, and up to 1.1 and 1.7 too low (MgO), and seven faces' affinities 0.3 and 0.4 eV off on average, and up to 0.9 and 1.2; the surface energy is untested."}, "notes": ["The band edges given are the crystal's own.", "The surface stress is rough: in our test on one face of a metal, it went from 0.8 to 1.9 N/m with the mesh and the thickness.", "The cut breaks 8.7 Ba–Bi (3.66 Å), 4.3 Sr–Bi (3.52 Å) and 2.2 Sr–O (2.55 Å) bonds per nm², for the two new faces together.", "The slab is bare and stoichiometric. A learned potential (PET-OMat) chose its cut and starting positions, from which r²SCAN+rVV10 relaxed it, with its middle held. A reconstruction may have been missed.", "The remaining notes are on the crystal's structure and ground state.", "The ground state's two gaps alone don't show whether spin–orbit coupling has inverted the bands.", "Without spin–orbit coupling, the gap in r²SCAN+rVV10 of a compound of Pb, Bi or Po can be far wider than the real one, as it is in PbTe and Bi₂Te₃.", "With spin–orbit coupling a gap in r²SCAN+rVV10 is usually too narrow, unless the bands are inverted, so it needn't be nearer the real one than the gap without."], "caution": "Some of these results are doubtful; see the notes after them.", "structure": {"cell": {"a": 5.103, "c": 18.11}, "sites": [["Ba", "4e", 0, 0, 0.1662], ["Sr", "4c", 0, 0.5, 0], ["Bi", "4e", 0, 0, 0.3664], ["O", "2a", 0, 0, 0]], "relaxed_in": "r²SCAN+rVV10", "starting_structure": "a calculated one, made by putting other elements into a structure from the Materials Project or the Crystallography Open Database and relaxing it with the learned potential PET-OMat", "slab": {"atoms": 49, "thickness_A": 17.9, "surface_cell": {"a": 5.1, "b": 18.11, "gamma": 90.0}}}, "values": {"surface_energy_J_per_m2": 0.92, "ionisation_energy_eV": 3.28, "electron_affinity_eV": 2.52, "ionisation_energy_hse06_eV": 3.29, "electron_affinity_hse06_eV": 2.32, "work_function_eV": 2.86, "gap_at_face_eV": 0.0, "tensile_surface_stress_averaged_over_directions_N_per_m": 0.6, "outer_atoms_move_out_from_slab_middle_A": {"Sr": {"least": 0.0, "greatest": 0.15}, "O": -0.12, "Bi": -0.07, "Ba": -0.15}}, "ground_state": {"method": "r²SCAN+rVV10", "program": "our DFT code", "energy_above_hull_meV_per_atom": 0, "magnetic_order": "none"}, "repeats": [{"of": "a slab", "report": ["VASP repeated this slab, with its atoms where our DFT code left them. Its figures, with our DFT code's in brackets, are: surface energy 0.92 J/m² (0.92 J/m²); surface stress 0.6 N/m (0.6 N/m); work function 2.88 eV (2.86 eV); ionisation energy 3.30 eV (3.28 eV); electron affinity 2.53 eV (2.52 eV).", "Its runs were for 2 slabs together."]}], "notes_on_the_results": {"notes": ["The face has states of its own at the Fermi level. Moments or a larger reconstruction could open a gap and lower the energy.", "HSE06 was run on a mesh that is coarse for a slab with no gap, so its band edges are less sure.", "The values leave out spin–orbit coupling, which takes the crystal's gap from 0.76 to 0.22 eV, and can move both band edges. If it inverts the bands, the real face may have states that cross the gap."]}, "run_times": {"this_property": ["The learned potential PET-OMat, first guess at the structure, which DFT may not use (7 atoms): 9 s on 4 vCPUs (AMD EPYC).", "The learned potential PET-OMat, screening and relaxations of candidate slabs, 3 runs (at most 128 atoms): from 41 s (1 face) to 2.8 min (13 faces) on 16 vCPUs (AMD EPYC), summing to 4.6 min.", "Our DFT code, r²SCAN+rVV10 relaxation in a fixed cell (14 atoms, 25 k-points, cell with vacuum, 5 steps): 60 s on 4 vCPUs (AMD EPYC 7R43).", "Our DFT code, r²SCAN+rVV10 single point, 2 runs: 11 s (14 atoms, 36 k-points, cell with vacuum) and 14 s (7 atoms, 144 k-points) on 4 vCPUs (AMD EPYC 9R45).", "Our DFT code, r²SCAN+rVV10 relaxation in a fixed cell, 7 runs (cell with vacuum): from 12 s (21 atoms, 25 k-points, 2 steps) to 6.7 min (105 atoms, 8 k-points, 7 steps) on 16 vCPUs (AMD EPYC), summing to 15 min.", "Our DFT code, r²SCAN+rVV10 single point, 9 runs: from 14 s (21 atoms, 36 k-points, cell with vacuum) to 3.6 min (105 atoms, 15 k-points, cell with vacuum) on 16 vCPUs (AMD EPYC), summing to 9.9 min.", "Our DFT code, r²SCAN+rVV10 single point (14 atoms, 16 k-points, cell with vacuum): 14 s on 4 vCPUs (AMD EPYC).", "Our DFT code, r²SCAN+rVV10 single point with band energies, 2 runs (cell with vacuum): 20 s (21 atoms, 36 k-points, bands at 17 k-points) and 7.4 min (105 atoms, 15 k-points, bands at 9 k-points) on 16 vCPUs (AMD EPYC).", "Our DFT code, r²SCAN+rVV10 single point with band energies, 2 runs (7 atoms, bands at 1 k-point): 8 s (64 k-points) and 8 s (72 k-points) on 4 vCPUs (AMD EPYC).", "Our DFT code, HSE06 single point (7 atoms, 64 k-points): 8 s on 16 vCPUs (Intel Xeon).", "Our DFT code, HSE06 single point, 3 runs (cell with vacuum): from 24 s (14 atoms, 16 k-points) to 7.8 min (70 atoms, 4 k-points) on 16 vCPUs (AMD EPYC), summing to 11 min.", "Together these used 13 vCPU-hours.", "These runs were for 3 cuts of its faces together."]}}